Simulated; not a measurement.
{"formula": "KCdAsBr6", "space_group": "P312", "property": "effective masses", "method": {"name": "r²SCAN+rVV10 without spin–orbit coupling or phonons, as the bare bands' conductivity masses, averaged over each edge's carriers at 300 K", "program": "The DFT code and BoltzTraP2 26.3.1", "known_error": "We have no test on bands as narrow as its holes', whose masses depend strongly on the functional, and whose real carriers often hop as small polarons, while in our tests the electrons' masses of 12 semiconductors were 8% off HSE06's."}, "notes": ["A carrier's mass is the harmonic mean over directions.", "The distance to the next band is the least at one k-point, among the states within 0.1 eV of the edge.", "Coordinates of k are in the reciprocal axes of the conventional cell.", "The remaining notes are on the crystal's structure and ground state.", "The gap of a halide in r²SCAN+rVV10 is typically 25 to 35% too narrow, by our tests."], "values": {"electron_mass_mₑ": 1.3, "electron_masses_by_direction_mₑ": {"in the ab plane": 1.6, "along c": 0.92}, "electron_density_of_states_mass_mₑ": 2.1, "effective_density_of_conduction_states_at_300_K_per_cm3": 7.8e+19, "conduction_bottom_at": "near k = (0.33, 0.33, 0.22)", "distance_to_the_next_conduction_band_eV": 0.27, "hole_mass_mₑ": 7.7, "hole_masses_by_direction_mₑ": {"in the ab plane": 13, "along c": 4.2}, "hole_density_of_states_mass_mₑ": 14, "effective_density_of_valence_states_at_300_K_per_cm3": 1.3e+21, "valence_top_at": "near k = (0.17, 0, 0.5)", "distance_to_the_next_valence_band_eV": 0.27}, "structure": {"cell": {"a": 7, "c": 6.95}, "sites": [["K", "1a", 0, 0, 0], ["Cd", "1d", "1/3", "2/3", 0.5], ["As", "1f", "2/3", "1/3", 0.5], ["Br", "6l", 0.375, 0.0115, 0.7249]], "relaxed_in": "r²SCAN+rVV10", "starting_structure": "a calculated one from the Alexandria database"}, "ground_state": {"method": "r²SCAN+rVV10", "program": "dft", "energy_above_hull_meV_per_atom": 50, "magnetic_order": "none"}, "run_times": {"this_property": ["r²SCAN+rVV10 single point with band energies, 2 runs (9 atoms, 4×4×4 k-mesh): 15 s (bands at 2 k-points) and 29 s (bands at 34 k-points) on 4 vCPUs (Intel Xeon).", "r²SCAN+rVV10 single point with band energies, 4 runs (9 atoms, 4×4×4 k-mesh): from 7 s (bands at 159 k-points) to 35 s (bands at 320 k-points) on 16 vCPUs, summing to 87 s.", "BoltzTraP2, band interpolation and Boltzmann transport (9 atoms, 6 bands, 339 irreducible k-points): 5 s on 4 vCPUs (AMD EPYC).", "Together these used 26 vCPU-minutes."]}}